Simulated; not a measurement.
{"formula": "CsKSnTe2Se", "space_group": "P-1", "property": "relaxed structure and formation energy", "method": {"name": "r²SCAN+rVV10", "program": "dft"}, "notes": ["The values with spin–orbit coupling rest on a further run, with no atom moved. All the others leave it out.", "The hull is built from a list of measured and predicted phases of these elements, in the same method. Most of those were relaxed by a learned potential and then loosely by DFT, which in a few left the potential's cell as it was.", "A label such as Te1 counts that element's sites, in the structure's order.", "Our list of phases has no other structure of this formula, so none was compared.", "The gap in r²SCAN+rVV10 is typically 20 to 30% too narrow, by our tests."], "values": {"formation_energy_eV_per_atom": -0.919, "energy_above_hull_meV_per_atom": 19, "cohesive_energy_eV_per_atom": 3.07, "band_gap_eV": 1.37, "gap_is_direct": false, "least_direct_gap_eV": 1.59, "density_g_per_cm3": 4.31, "volume_Å3_per_atom": 40.13, "magnetic_order": "none", "formation_energy_with_spin_orbit_eV_per_atom": -0.917, "band_gap_with_spin_orbit_eV": 1.29, "least_direct_gap_with_spin_orbit_eV": 1.52, "dimensions_of_bonding": 3, "is_polar": false, "nearest_neighbours_Å": {"Sn–Se": 2.49, "Sn–Te": 2.7, "K–Se": 3.31, "Cs–Se": 3.63}, "neighbours": {"Cs": "3 Se (1 at 3.63, 1 at 3.69 and 1 at 3.87 Å), 5 Te (3 at 3.79 to 3.89 and 2 at 4.41 to 4.44 Å), 1 Cs at 4.29 Å and 2 Sn at 4.37 and 4.42 Å [1 more Te at 4.75 Å]", "K": "2 Se at 3.31 and 3.33 Å and 4 Te at 3.53 to 3.82 Å [KSe₂Te₄ octahedron, angles 75 to 111°]", "Sn": "1 Se at 2.49 Å and 3 Te (1 at 2.70, 1 at 2.81 and 1 at 2.86 Å) [SnSeTe₃ tetrahedron, angles 92 to 119°]", "Te1": "1 Sn at 2.70 Å, 3 K (1 at 3.53, 1 at 3.64 and 1 at 3.82 Å) and 2 Cs at 3.79 and 3.85 Å", "Te2": "2 Sn at 2.81 and 2.86 Å (88° apart), 1 K at 3.59 Å and 3 Cs (1 at 3.89, 1 at 4.41 and 1 at 4.44 Å)", "Se": "1 Sn at 2.49 Å, 2 K at 3.31 and 3.33 Å and 3 Cs (1 at 3.63, 1 at 3.69 and 1 at 3.87 Å)"}, "shortest_distances_of_other_pairs_Å": {"K–Sn": 3.91, "Sn–Sn": 3.94}, "lowest_mixture_of_other_formulas": [{"formula": "K2SnTe3", "space_group": "Cmce", "share_of_atoms": 0.5, "formation_energy_eV_per_atom": -0.839, "structure_is_from": "the Materials Project"}, {"formula": "Cs2SnTeSe2", "space_group": "C2/m", "share_of_atoms": 0.5, "formation_energy_eV_per_atom": -1.038, "structure_is_from": "OQMD"}], "energy_above_that_mixture_meV_per_atom": 19}, "structure": {"cell": {"a": 7.404, "b": 8.021, "c": 9.32, "alpha": 76.67, "beta": 75.02, "gamma": 65.46}, "sites": [["Cs", "2i", 0.1723, 0.4719, 0.1634], ["K", "2i", 0.3902, 0.7714, 0.4058], ["Sn", "2i", 0.1514, 0.9313, 0.801], ["Te", "2i", 0.1504, 0.191, 0.5585], ["Te", "2i", 0.2487, 0.007, 0.0502], ["Se", "2i", 0.3314, 0.5999, 0.7661]], "relaxed_in": "r²SCAN+rVV10", "before_relaxation": {"source": "a calculated one from the Open Quantum Materials Database", "space_group": "P-1", "cell": {"a": 7.626, "b": 8.404, "c": 9.424, "alpha": 76.75, "beta": 73.39, "gamma": 65.06}, "sites": [["Cs", "2i", 0.1697, 0.471, 0.169], ["K", "2i", 0.4083, 0.7749, 0.3975], ["Sn", "2i", 0.1483, 0.9299, 0.8009], ["Te", "2i", 0.1452, 0.1789, 0.5589], ["Te", "2i", 0.2457, 0.0192, 0.0392], ["Se", "2i", 0.3364, 0.609, 0.7645]]}}, "notes_on_the_results": {"notes": ["DFT reaches this structure both by itself and after a learned potential has taken the relaxation's first steps. No distortion of lower symmetry was looked for, except any that an order of spins or orbitals brings, so the crystal may be unstable against one.", "Through its 3 Te and 1 Se, Sn shares an edge with 1 Sn. That count leaves out Cs and K.", "The formation energy is relative to bcc Cs, bcc K, grey Sn, trigonal Te and trigonal Se.", "No moments survive from a start with parallel spins.", "The band gap is indirect, from a point near k = (0.07, 0.48, 0.29) to a point near k = (0.24, 0.57, −0.03). At their nearest, the two edges' k-points lie 0.30 Å⁻¹ apart. The least direct gap lies at a point near k = (0.11, 0.53, 0.11). Here k is in the reciprocal axes of the conventional cell."], "on_the_method": {"known_error": "On compounds with a large volume per atom in our tests, it missed measured formation enthalpies by 0.06 eV per atom and volumes by 1.7% on average. Its competing phases and elements may have used any of our builds. Put on one zero, their energies agreed within 0.13 meV per atom in nine of ten, but about one magnetic run in fifty ended in another state."}}, "run_times": {"relaxation_and_ground_state": ["The learned potential PET-MAD, first guess at the structure, which DFT may not use (12 atoms): 16 s on 4 vCPUs (AMD EPYC).", "r²SCAN+rVV10 single point, 2 runs (12 atoms, spin-polarised): 13 s (3×3×3 k-mesh) and 15 s (18 k-points) on 16 vCPUs (Intel Xeon).", "r²SCAN+rVV10 single point (12 atoms, 18 k-points): 26 s on 4 vCPUs (Intel Xeon).", "r²SCAN+rVV10 relaxation, 3 runs (12 atoms): from 10 s (18 k-points, 6 steps) to 38 s (3×3×3 k-mesh, 9 steps) on 16 vCPUs (Intel Xeon), summing to 79 s.", "r²SCAN+rVV10 single point with band energies, 4 runs (12 atoms, 3×3×3 k-mesh): from 13 s (bands at 15 k-points) to 24 s (bands at 94 k-points) on 16 vCPUs (Intel Xeon), summing to 68 s.", "r²SCAN+rVV10+SOC single point with band energies (12 atoms, 18 k-points, bands at 17 k-points): 34 s on 16 vCPUs (Intel Xeon).", "Together these used 59 vCPU-minutes."]}}